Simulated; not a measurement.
{"formula": "Pb3Zn3V2TeO14", "space_group": "P321", "property": "electric field gradients and quadrupole couplings", "method": {"name": "r²SCAN", "program": "dft", "known_error": "In our tests on 74 crystals, 83 quadrupole couplings of various elements lay typically 10% from the measured ones, and within 25% four times in five, though small ones can be far off."}, "notes": ["The gradients are for atoms at rest. Vzz is the tensor's principal value of largest size. A coupling is the size of eQVzz/h, for the isotope's tabulated quadrupole moment Q (Stone, IAEA, INDC(NDS)-0833, 2021). A site's number counts its element's sites in the structure's order.", "Spin–orbit coupling is left out, which can move the gradients at and beside Pb and Te. In our tests it moved some heavy elements' by next to nothing, and Bi's in Bi₂Se₃ by over half.", "We haven't compared a gradient at Pb with measurement, so the known error doesn't cover it.", "The remaining notes are on the crystal's structure and ground state.", "In our tests on thirteen oxides of pentavalent V, the gap in r²SCAN was from 13% narrower than the measured one to 30% wider, and more often wider.", "With spin–orbit coupling a gap in r²SCAN is usually too narrow, so it needn't be nearer the real one than the gap without."], "caution": "Some of these results are doubtful; see the notes after them.", "values": {"sites": {"Pb": {"Vzz_1e21_V_per_m2": -34.8, "asymmetry": 0.33}, "Zn": {"Vzz_1e21_V_per_m2": -4.89, "asymmetry": 0.95, "isotope": "67Zn", "quadrupole_coupling_size_MHz": 14.4, "highest_NQR_line_MHz": 3.85}, "V": {"Vzz_1e21_V_per_m2": -1.59, "asymmetry": 0.0, "Vzz_axis": "along c (towards a neighbouring O)", "isotope": "51V", "quadrupole_coupling_size_MHz": 2.0, "highest_NQR_line_MHz": 0.43}, "Te": {"Vzz_1e21_V_per_m2": 0.56, "asymmetry": 0.0}, "O1": {"Vzz_1e21_V_per_m2": -0.2, "asymmetry": 0.0, "isotope": "17O", "quadrupole_coupling_size_MHz": 0.124, "highest_NQR_line_MHz": 0.037}, "O2": {"Vzz_1e21_V_per_m2": 9.93, "asymmetry": 0.85, "isotope": "17O", "quadrupole_coupling_size_MHz": 6.15, "highest_NQR_line_MHz": 1.67}, "O3": {"Vzz_1e21_V_per_m2": -2.32, "asymmetry": 1.0, "isotope": "17O", "quadrupole_coupling_size_MHz": 1.44, "highest_NQR_line_MHz": 0.38}}}, "structure": {"cell": {"a": 8.637, "c": 5.189}, "sites": [["Pb", "3e", 0.393, 0, 0], ["Zn", "3f", 0.7572, 0, 0.5], ["V", "2d", "1/3", "2/3", 0.5492], ["Te", "1a", 0, 0, 0], ["O", "2d", "1/3", "2/3", 0.2263], ["O", "6g", 0.0873, 0.2101, 0.2131], ["O", "6g", 0.1917, 0.7355, 0.6714]], "relaxed_in": "r²SCAN", "starting_structure": "a measured one from the Crystallography Open Database"}, "ground_state": {"method": "r²SCAN", "program": "dft", "energy_above_hull_meV_per_atom": 0, "magnetic_order": "none"}, "notes_on_the_results": {"notes": ["By Löwdin's projections, V's d orbitals hold 3.29 electrons, and dxy + dx²−y² − (dxz + dyz)/2 − dz² is −0.06, with z along the axis of Vzz. These counts move charge from anions to cations, so they compare only between sites with like neighbours, and to about 0.03 electron. A positive imbalance makes Vzz more positive, but uneven p orbitals, which aren't counted, often outweigh it.", "Where the asymmetry is near 1, Vzz's sign and axis say little."]}, "run_times": {"this_property": ["r²SCAN single point with electric field gradients (23 atoms, 144 k-points): 32 s on 4 vCPUs (AMD EPYC).", "r²SCAN single point (23 atoms, 144 k-points): 64 s on 4 vCPUs (AMD EPYC).", "Together these used 6.4 vCPU-minutes."]}}